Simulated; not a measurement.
{"formula": "BaC2O4", "space_group": "P-1", "property": "effective masses", "method": {"name": "r²SCAN without spin–orbit coupling or phonons, as the bare bands' conductivity masses, averaged over each edge's carriers at 300 K", "program": "The DFT code and BoltzTraP2 26.3.1"}, "notes": ["A carrier's mass is the harmonic mean over directions.", "The distance to the next band is the least at one k-point, among the states within 0.1 eV of the edge.", "Coordinates of k are in the reciprocal axes of the conventional cell.", "The remaining notes are on the crystal's structure and ground state.", "The gap in r²SCAN is typically 20 to 30% too narrow, by our tests."], "caution": "Some of these results are doubtful; see the notes after them.", "values": {"electron_mass_mₑ": 3.8, "electron_masses_by_direction_mₑ": {"at 28° from [10−1]": 2.1, "at 12° from [111]": 3.6, "at 15° from the normal to the ac plane": 22}, "electron_density_of_states_mass_mₑ": 5.7, "effective_density_of_conduction_states_at_300_K_per_cm3": 3.4e+20, "conduction_bottom_at": "zone-boundary point k = (0, 0.5, 0)", "distance_to_the_next_conduction_band_eV": 0.22, "hole_mass_mₑ": 2.6, "hole_masses_by_direction_mₑ": {"at 26° from [10−1]": 1.4, "at 19° from the normal to the ac plane": 3.1, "at 15° from [111]": 7.6}, "hole_density_of_states_mass_mₑ": 4.4, "effective_density_of_valence_states_at_300_K_per_cm3": 2.3e+20, "valence_top_at": "near k = (0.46, 0.22, −0.34)", "distance_to_the_next_valence_band_eV": 0.17}, "structure": {"cell": {"a": 4.551, "b": 5.12, "c": 8.813, "alpha": 79.38, "beta": 87.11, "gamma": 84.91}, "sites": [["Ba", "2i", 0.1458, 0.5073, 0.2532], ["C", "2i", 0.3659, 0.9994, 0.5601], ["C", "2i", 0.3703, 0.1009, 0.0174], ["O", "2i", 0.2025, 0.2124, 0.552], ["O", "2i", 0.2084, 0.0333, 0.1349], ["O", "2i", 0.3376, 0.7867, 0.6538], ["O", "2i", 0.3426, 0.3215, 0.9267]], "relaxed_in": "r²SCAN", "starting_structure": "a calculated one from the Materials Project"}, "ground_state": {"method": "r²SCAN", "program": "dft", "energy_above_hull_meV_per_atom": 77, "magnetic_order": "none"}, "notes_on_the_results": {"notes": ["The remaining notes are on the crystal's structure and ground state.", "The crystal's relaxation began in space group P-1 with 28 atoms in the primitive cell, and ended within 0.03 Å of a smaller cell in that group."], "on_the_method": {"known_error": "We have no test on bands as narrow as its electrons', whose masses depend strongly on the functional, and whose real carriers often hop as small polarons, while in our tests the holes' masses of nine semiconductors were 13% off HSE06's."}}, "run_times": {"this_property": ["r²SCAN single point with band energies, 5 runs (14 atoms, 60 k-points): from 5 s (bands at 263 k-points) to 17 s (bands at 320 k-points) on 16 vCPUs, summing to 55 s.", "r²SCAN single point with band energies (14 atoms, 60 k-points, bands at 1 k-point): 14 s on 4 vCPUs (Intel Xeon).", "BoltzTraP2, band interpolation and Boltzmann transport (14 atoms, 6 bands, 650 irreducible k-points): 11 s on 4 vCPUs (AMD EPYC).", "Together these used 16 vCPU-minutes."]}}